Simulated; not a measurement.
{"formula": "AgPbF6", "space_group": "P-1", "property": "relaxed structure and formation energy", "method": {"name": "r²SCAN", "program": "dft", "known_error": "On oxides and halides in our tests, it missed measured formation enthalpies by 0.07 eV per atom and volumes by 1% on average. Its competing phases and elements may have used any of our builds. Put on one zero, their energies agreed within 0.13 meV per atom in nine of ten, but about one magnetic run in fifty ended in another state."}, "notes": ["A learned potential took the relaxation's first steps, and DFT finished it. No distortion of lower symmetry was looked for, except any that an order of spins or orbitals brings, so the crystal may be unstable against one.", "The values with spin–orbit coupling rest on a further run, with no atom moved and the spins started along c. All the others leave it out. In our tests on four compounds of Pb, formation energies lay 0.12 eV per atom below measured enthalpies on average without the coupling, and 0.03 below with it.", "The hull is built from a list of measured and predicted phases of these elements, in the same method. Most of those were relaxed by a learned potential and then loosely by DFT, which in a few left the potential's cell as it was.", "In our tests the cohesive energies of 22 transition metals missed by 0.4 eV per atom on average, and a compound carries its elements' errors in proportion.", "Without spin–orbit coupling, which lowers free atoms of Tl, Pb, Bi and Po, the cohesive energy is too high.", "A label such as F1 counts that element's sites, in the structure's order.", "The formation energy is relative to fcc Ag, fcc Pb and F₂ molecules.", "Our list of phases has no other structure of this formula, so none was compared.", "The relaxed crystal is itself among the listed phases, one from the Materials Project.", "Its gap is called direct or indirect in the zone of the magnetic cell, which is twice as large as the crystal's primitive cell and folds its bands.", "r²SCAN can choose the wrong magnetic order, or give one to a crystal that really has none."], "caution": "Some of these results are doubtful; see the notes after them.", "structure": {"cell": {"a": 5.189, "b": 5.221, "c": 5.785, "alpha": 88.93, "beta": 65.84, "gamma": 61.49}, "sites": [["Ag", "1a", 0, 0, 0], ["Pb", "1g", 0, 0.5, 0.5], ["F", "2i", 0.1368, 0.1096, 0.2613], ["F", "2i", 0.1702, 0.2424, 0.7484], ["F", "2i", 0.4539, 0.4332, 0.2724]], "relaxed_in": "r²SCAN", "before_relaxation": {"source": "a calculated one from the Materials Project", "space_group": "P-1", "cell": {"a": 5.169, "b": 5.207, "c": 5.768, "alpha": 89.12, "beta": 65.98, "gamma": 61.46}, "sites": [["Ag", "1a", 0, 0, 0], ["Pb", "1g", 0, 0.5, 0.5], ["F", "2i", 0.1425, 0.1029, 0.2613], ["F", "2i", 0.1715, 0.2446, 0.751], ["F", "2i", 0.4571, 0.4332, 0.2713]]}}, "values": {"formation_energy_eV_per_atom": -1.783, "energy_above_hull_meV_per_atom": 2, "cohesive_energy_eV_per_atom": 3.15, "band_gap_eV": 1.03, "gap_is_direct": false, "least_direct_gap_eV": 1.12, "density_g_per_cm3": 5.81, "volume_Å3_per_atom": 15.32, "magnetic_order": "antiferromagnetic", "kind_of_order_is_decided_in_this_method": true, "net_moment_μB_per_formula_unit": 0.0, "formation_energy_with_spin_orbit_eV_per_atom": -1.747, "band_gap_with_spin_orbit_eV": 1.01, "dimensions_of_bonding": 3, "is_polar": false, "nearest_neighbours_Å": {"Pb–F": 2.02, "Ag–F": 2.1}, "neighbours": {"Ag": "6 F (2 at 2.10, 2 at 2.11 and 2 at 2.45 Å) [AgF₆ octahedron, uneven bonds, angles 85 to 95°]", "Pb": "6 F (2 at 2.02 and 4 at 2.12 Å) [PbF₆ octahedron]", "F1": "1 Ag at 2.10 Å and 1 Pb at 2.12 Å (Ag–F–Pb 137°)", "F2": "1 Ag at 2.11 Å and 1 Pb at 2.12 Å (Ag–F–Pb 132°)", "F3": "1 Pb at 2.02 Å and 1 Ag at 2.45 Å (Pb–F–Ag 136°)"}, "shortest_distances_of_other_pairs_Å": {"Ag–Pb": 3.86}, "lowest_mixture_of_other_formulas": [{"formula": "PbF4", "space_group": "I4_1/amd", "share_of_atoms": 0.625, "formation_energy_eV_per_atom": -2.059, "structure_is_from": "OQMD"}, {"formula": "AgF2", "space_group": "Pbca", "share_of_atoms": 0.375, "formation_energy_eV_per_atom": -1.328, "structure_is_from": "the Materials Project"}], "energy_above_that_mixture_meV_per_atom": 2}, "notes_on_the_results": {"notes": ["Through its 6 F, Ag shares corners with 6 Pb. Through its 6 F, Pb shares corners with 6 Ag.", "The PbF₄ in the mixture lies 20 meV per atom below a measured form, which is in space group I4/mmm (COD 1528583).", "Without a U, the gap in r²SCAN of a compound with moments on an open d shell can be several times too narrow."]}, "run_times": {"relaxation_and_ground_state": ["r²SCAN single point, 3 runs (8 atoms, spin-polarised): from 14 s (80 k-points) to 38 s (294 k-points) on 4 vCPUs, summing to 78 s.", "r²SCAN single point (8 atoms, 384 k-points, spin-polarised): 23 s on 16 vCPUs (AMD EPYC).", "r²SCAN relaxation (8 atoms, 168 k-points, spin-polarised, 7 steps): 20 s on 16 vCPUs (Intel Xeon).", "r²SCAN single point (8 atoms, 180 k-points, light settings): 13 s on 4 vCPUs (Intel Xeon).", "r²SCAN single point, 12 runs (spin-polarised): from 4 s (8 atoms, 180 k-points, light settings) to 23 s (16 atoms, 90 k-points, light settings) on 16 vCPUs, summing to 1.8 min.", "r²SCAN single point with band energies, 3 runs (16 atoms, spin-polarised): from 20 s (36 k-points, bands at 14 k-points) to 57 s (160 k-points, bands at 155 k-points) on 4 vCPUs, summing to 2.0 min.", "r²SCAN+SOC single point with band energies (16 atoms, 36 k-points, bands at 14 k-points): 3.1 min on 4 vCPUs (Intel Xeon 6975P-C).", "Together these used 67 vCPU-minutes."]}}